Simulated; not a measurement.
{"formula": "CaRu2CP", "space_group": "Cmcm", "property": "electric field gradients and quadrupole couplings", "method": {"name": "r²SCAN", "program": "dft", "known_error": "In our tests on 74 crystals, 83 quadrupole couplings of various elements lay typically 10% from the measured ones, and within 25% four times in five, though small ones can be far off."}, "notes": ["The gradients are for atoms at rest. Vzz is the tensor's principal value of largest size. A coupling is the size of eQVzz/h, for the isotope's tabulated quadrupole moment Q (Stone, IAEA, INDC(NDS)-0833, 2021)."], "caution": "Some of these results are doubtful; see the notes after them.", "structure": {"cell": {"a": 3.81, "b": 10.883, "c": 7.071}, "sites": [["Ca", "4c", 0, 0.457, 0.25], ["Ru", "8f", 0, 0.1656, 0.0532], ["C", "4a", 0, 0, 0], ["P", "4c", 0, 0.7315, 0.25]], "relaxed_in": "r²SCAN", "starting_structure": "a calculated one, made by putting other elements into a structure from the Materials Project or the Crystallography Open Database and relaxing it with the learned potential PET-OMat"}, "values": {"sites": {"Ca": {"Vzz_1e21_V_per_m2": 1.35, "asymmetry": 0.01, "Vzz_axis": "along b", "isotope": "43Ca", "quadrupole_coupling_size_MHz": 1.33, "highest_NQR_line_MHz": 0.285}, "Ru": {"Vzz_1e21_V_per_m2": -7.47, "asymmetry": 0.89, "isotope": "101Ru", "quadrupole_coupling_size_MHz": 83.1, "highest_NQR_line_MHz": 22.4}, "C": {"Vzz_1e21_V_per_m2": -3.07, "asymmetry": 0.42}, "P": {"Vzz_1e21_V_per_m2": -0.96, "asymmetry": 0.48}}}, "ground_state": {"method": "r²SCAN", "program": "dft", "energy_above_hull_meV_per_atom": 28, "magnetic_order": "none"}, "notes_on_the_results": {"notes": ["At Ru, C and P, a coarser mesh of k-points may change the gradient by up to a quarter, or by 0.04 × 10²¹ V/m² where it is small.", "Where the asymmetry is near 1, Vzz's sign and axis say little."]}, "run_times": {"this_property": ["r²SCAN single point with electric field gradients, 2 runs (10 atoms): 9 s (1,344 k-points) and 15 s (2,688 k-points) on 16 vCPUs (AMD EPYC)."]}}